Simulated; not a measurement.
{"material": "amorphous SiO₂/largely crystalline HfO₂ with an oxide layer of 50% Be and 50% Nb", "family": "dipole layers between amorphous silica and largely crystalline hafnia", "design": {"dopant": "Nb", "codopant": "Be", "share": 50}, "added_cations_1e14_per_cm2": {"Be": 3.63, "Nb": 3.63}, "method": "Learned potentials made this structure. NEP89 quenched the two films, and PET-MAD relaxed them, and then, with every mass set to 25 u, melted the middle of the stack at 5000 K, held it at 3200 K for 4.5 ps, cooled it to 1400 K in 9 ps and then to 100 K, and relaxed it. r²SCAN at 500 eV (PAW, Γ point, dipole correction) then relaxed it for up to 12 steps, towards 0.12 eV/Å. Atoms tagged 0 stayed where the potentials put them, and those tagged 2 moved as one body. The undoped stacks' and crystalline oxides' values were calculated beforehand in the DFT code, with the same PAW files. A threshold shift is the vacuum step of a blank, which is the same stack with a layer of HfO₂, less this stack's.", "check_against_measurements": "This method missed its check: for six elements, differences between mean shifts were 0.32 V off, where 0.25 was allowed and predicting no change gives 0.44. That supports a large change's direction, and not its size. The other quantities are unchecked. No measured shift was compared for Be. No measured shift was compared for Nb.", "limits": "There is no silicon channel, gate metal or fixed charge, and the layer was put at the interface by hand. The potentials have no explicit long-range electrostatics. PET-MAD's energies favour large dipoles more than r²SCAN's do, so it probably exaggerates differences between layers. The slab's free faces can set its gap. The melt's height is fixed by an assumed volume for each oxide, which the added thickness mostly repeats.", "note": "This is one small glass. Its step scatters from glass to glass by 0.6 to 1.2 V, depending on the layer, so only the mean of many is a prediction. A state's shares are as the DFT code divides it among the atoms, and another division would give other shares.", "zero_of_the_shifts": "The blank only adds HfO₂ to HfO₂, which should shift nothing, yet its vacuum step lies 0.26 ± 0.05 V from that of the stack with no layer, for an unknown cause. So the zero of these shifts is unsure by about that much, and those from the blank were mostly more negative than the measured ones. This layer's mean shift is negative from the blank and positive from the stack with no layer, so the calculation doesn't show which way it moves a threshold.", "threshold_shift_of_all_cells_V": {"mean": -0.103, "standard_error": 0.074, "cells": 126, "mean_from_the_stack_with_no_layer": 0.166}, "r2SCAN": {"vacuum_step_hafnia_less_silica_eV": 0.226, "slab_gap_eV": 3.188, "highest_filled_state_shares": {"O": 0.95, "Si": 0.0, "Hf": 0.05, "Nb": 0.0, "Be": 0.0}, "lowest_empty_state_shares": {"O": 0.54, "Si": 0.45, "Hf": 0.0, "Nb": 0.01, "Be": 0.01}, "threshold_shift_V": -0.773, "largest_force_left_eV_per_angstrom": 0.097, "dopants": {"Be": {"effective_coordination_number": 2.92, "oxygen_bond_angstrom": 1.539, "share_of_its_oxygens_on_Si": 0.55, "share_of_its_oxygens_on_Hf": 0.45}, "Nb": {"effective_coordination_number": 4.74, "oxygen_bond_angstrom": 1.912, "share_of_its_oxygens_on_Si": 0.31, "share_of_its_oxygens_on_Hf": 0.44}}, "Si_O_Si_bridges": 42, "oxygens_on_one_Si": 11, "O_O_bonds": 0}, "structure_from_the_learned_potentials": {"cell_angstrom": [10.5, 10.5, 29.0], "elements": "O O Si Si O O O O O Si O O O Si Si Si O O Si O Si O O Si O Si O Si O O O O O O O Si Si O Si O Si Si Si O O O Si Si O Si O O O O Si O O Si O O O O O O Si O O O O O Si O Hf O O O O Hf Hf Hf O O O O O Hf O Hf O Hf O O O O Hf Hf O O Hf O O O Hf Hf Hf O O O O Hf O O Hf O O Hf Hf O O O O O O O O Hf O Hf O O O O Hf O O O Hf Hf O Hf O O Hf O Nb O Be Nb O O Be O O Nb Nb O O O O O O Be O O O Be", "tags": "0101110001010011111010110011101101100000001000010100000110111011010100112212122211112121211122221212111212221122211211221221111211121221222112121111111111111111111111", "positions_angstrom": [[4.548, 9.423, 6.417], [9.889, 3.561, 9.431], [1.286, 8.733, 9.026], [0.67, 2.619, 9.842], [3.857, 2.167, 13.93], [3.825, 1.922, 11.197], [8.358, 1.677, 8.587], [8.595, 7.397, 7.88], [8.01, 4.345, 7.692], [4.233, 6.681, 10.401], [7.079, 8.586, 5.927], [0.426, 1.585, 11.066], [4.397, 6.359, 8.804], [4.321, 5.8, 7.307], [5.104, 8.967, 12.233], [2.468, 9.797, 13.761], [8.693, 6.951, 10.525], [10.249, 1.688, 14.721], [8.736, 2.175, 14.227], [0.946, 1.65, 8.569], [9.425, 7.175, 9.206], [2.76, 8.645, 8.338], [5.915, 1.26, 9.799], [4.093, 2.866, 12.551], [8.089, 6.135, 5.701], [7.242, 4.876, 6.348], [6.431, 9.912, 11.941], [4.6, 2.236, 9.807], [3.857, 9.78, 12.93], [6.336, 0.711, 5.445], [4.488, 8.231, 10.883], [2.72, 6.163, 10.779], [6.229, 2.314, 7.484], [5.666, 7.854, 13.266], [3.066, 4.133, 12.407], [0.662, 1.818, 6.958], [0.393, 9.435, 6.351], [3.767, 2.085, 8.419], [6.037, 2.273, 5.887], [2.039, 2.406, 6.382], [8.977, 3.139, 8.156], [6.831, 1.205, 8.485], [0.315, 0.014, 11.471], [0.237, 0.528, 6.052], [6.647, 10.227, 7.864], [4.456, 2.57, 5.746], [3.451, 2.866, 7.001], [7.908, 10.099, 12.658], [1.895, 8.942, 5.909], [2.087, 4.752, 11.304], [9.952, 2.892, 6.873], [6.951, 3.549, 5.375], [3.434, 4.455, 7.284], [9.718, 8.455, 5.758], [8.378, 7.651, 6.293], [5.165, 3.756, 9.814], [1.874, 3.674, 10.091], [3.227, 8.516, 6.764], [9.224, 10.162, 11.641], [0.597, 4.883, 11.935], [1.131, 10.278, 12.852], [3.613, 6.975, 6.437], [5.61, 3.444, 12.359], [5.34, 5.876, 11.248], [6.135, 9.835, 6.366], [7.915, 0.947, 13.57], [0.512, 7.299, 9.202], [8.093, 8.804, 13.6], [0.296, 9.447, 7.964], [5.799, 5.492, 6.741], [5.979, 4.384, 11.086], [1.096, 9.537, 10.401], [1.574, 0.1, 22.095], [5.409, 8.854, 21.616], [4.562, 4.102, 16.629], [0.205, 0.104, 23.568], [1.362, 7.168, 19.864], [9.411, 1.85, 23.195], [1.573, 7.1, 22.094], [9.411, 8.848, 23.198], [0.981, 6.976, 16.651], [2.19, 0.485, 14.904], [4.153, 0.099, 19.851], [9.422, 6.848, 18.99], [5.454, 7.103, 23.574], [7.969, 7.377, 17.551], [8.266, 0.1, 23.624], [5.575, 5.31, 19.551], [2.686, 1.85, 21.812], [0.39, 5.332, 19.33], [4.188, 6.863, 19.249], [9.378, 0.052, 19.832], [0.206, 7.103, 23.569], [8.265, 3.6, 23.622], [4.158, 8.848, 23.199], [6.822, 7.1, 22.1], [3.772, 6.716, 16.323], [0.158, 5.356, 21.611], [3.003, 3.455, 17.68], [7.934, 1.85, 21.812], [9.141, 9.046, 17.794], [6.558, 5.707, 17.728], [0.056, 1.773, 19.49], [1.573, 3.6, 22.095], [5.22, 8.72, 19.481], [8.265, 7.099, 23.625], [5.454, 0.102, 23.573], [7.934, 5.351, 21.811], [10.368, 9.639, 15.313], [5.354, 1.909, 19.429], [7.936, 8.849, 21.812], [5.454, 3.602, 23.574], [4.158, 5.349, 23.2], [3.865, 8.991, 17.922], [1.056, 3.521, 20.039], [4.158, 1.849, 23.201], [7.913, 0.052, 18.47], [6.601, 7.102, 20.022], [0.159, 8.854, 21.612], [5.408, 5.355, 21.617], [3.96, 1.646, 17.851], [0.205, 3.601, 23.567], [3.013, 3.601, 23.622], [4.207, 3.717, 19.359], [6.713, 1.65, 17.846], [2.76, 0.118, 18.437], [6.643, 3.569, 19.987], [6.823, 0.099, 22.101], [6.63, 0.168, 20.005], [8.233, 6.021, 12.978], [10.026, 4.165, 17.946], [3.014, 0.1, 23.623], [2.609, 7.308, 17.914], [0.158, 1.855, 21.61], [2.687, 8.85, 21.808], [1.381, 0.252, 19.972], [9.41, 5.35, 23.197], [6.822, 3.6, 22.1], [5.407, 1.855, 21.616], [0.046, 2.983, 16.437], [6.689, 8.915, 18.111], [3.012, 7.1, 23.622], [10.44, 8.726, 19.39], [2.686, 5.35, 21.81], [9.927, 5.07, 13.421], [7.523, 4.596, 10.822], [2.744, 1.99, 14.912], [0.309, 7.859, 15.209], [2.098, 5.225, 18.209], [8.938, 3.376, 13.181], [7.875, 2.291, 17.086], [0.101, 6.864, 13.624], [1.389, 9.065, 18.068], [7.176, 7.24, 14.28], [5.304, 5.742, 16.173], [9.209, 1.678, 17.769], [8.238, 2.758, 15.675], [2.039, 3.026, 15.856], [10.424, 4.524, 15.08], [6.14, 5.531, 14.531], [2.103, 8.411, 14.455], [0.548, 0.373, 14.767], [6.428, 7.573, 15.969], [8.833, 7.142, 15.678], [1.339, 1.873, 17.922], [8.043, 5.861, 11.417]]}, "structure_after_r2SCAN": {"cell_angstrom": [10.5, 10.5, 29.0], "elements": "O O Si Si O O O O O Si O O O Si Si Si O O Si O Si O O Si O Si O Si O O O O O O O Si Si O Si O Si Si Si O O O Si Si O Si O O O O Si O O Si O O O O O O Si O O O O O Si O Hf O O O O Hf Hf Hf O O O O O Hf O Hf O Hf O O O O Hf Hf O O Hf O O O Hf Hf Hf O O O O Hf O O Hf O O Hf Hf O O O O O O O O Hf O Hf O O O O Hf O O O Hf Hf O Hf O O Hf O Nb O Be Nb O O Be O O Nb Nb O O O O O O Be O O O Be", "tags": "0101110001010011111010110011101101100000001000010100000110111011010100112212122211112121211122221212111212221122211211221221111211121221222112121111111111111111111111", "positions_angstrom": [[4.548, 9.423, 6.417], [9.906, 3.542, 9.427], [1.286, 8.733, 9.026], [0.694, 2.614, 9.852], [3.934, 2.042, 13.872], [3.822, 1.883, 11.163], [8.358, 1.677, 8.587], [8.595, 7.397, 7.88], [8.01, 4.345, 7.692], [4.291, 6.636, 10.416], [7.079, 8.586, 5.927], [0.498, 1.573, 11.082], [4.397, 6.359, 8.804], [4.321, 5.8, 7.307], [5.241, 8.879, 12.245], [2.596, 9.694, 13.74], [8.675, 6.892, 10.507], [10.386, 1.549, 14.69], [8.873, 2.074, 14.237], [0.946, 1.65, 8.569], [9.423, 7.156, 9.208], [2.76, 8.645, 8.338], [5.918, 1.237, 9.794], [4.138, 2.794, 12.523], [8.089, 6.135, 5.701], [7.242, 4.876, 6.348], [6.562, 9.83, 11.938], [4.611, 2.219, 9.797], [3.998, 9.699, 12.931], [6.336, 0.711, 5.445], [4.6, 8.175, 10.887], [2.777, 6.124, 10.8], [6.229, 2.314, 7.484], [5.814, 7.761, 13.263], [3.12, 4.069, 12.397], [0.662, 1.818, 6.958], [0.393, 9.435, 6.351], [3.767, 2.085, 8.419], [6.037, 2.273, 5.887], [2.039, 2.406, 6.382], [8.977, 3.139, 8.156], [6.831, 1.205, 8.485], [0.408, -0.001, 11.492], [0.237, 0.528, 6.052], [6.647, 10.227, 7.864], [4.456, 2.57, 5.746], [3.451, 2.866, 7.001], [8.02, 10.021, 12.69], [1.895, 8.942, 5.909], [2.145, 4.704, 11.298], [9.952, 2.892, 6.873], [6.951, 3.549, 5.375], [3.434, 4.455, 7.284], [9.718, 8.455, 5.758], [8.378, 7.651, 6.293], [5.203, 3.726, 9.795], [1.92, 3.658, 10.053], [3.227, 8.516, 6.764], [9.329, 10.117, 11.67], [0.649, 4.79, 11.905], [1.272, 10.211, 12.829], [3.613, 6.975, 6.437], [5.653, 3.359, 12.321], [5.392, 5.81, 11.24], [6.135, 9.835, 6.366], [8.005, 0.869, 13.596], [0.512, 7.299, 9.202], [8.232, 8.737, 13.637], [0.296, 9.447, 7.964], [5.799, 5.492, 6.741], [6.035, 4.325, 11.077], [1.152, 9.547, 10.384], [1.881, -0.111, 22.043], [5.716, 8.643, 21.564], [4.752, 3.874, 16.509], [0.513, -0.108, 23.516], [1.646, 6.961, 19.812], [9.718, 1.638, 23.144], [1.881, 6.889, 22.042], [9.718, 8.637, 23.146], [1.223, 6.801, 16.608], [2.318, 0.354, 14.908], [4.441, -0.106, 19.795], [9.703, 6.633, 18.964], [5.761, 6.892, 23.522], [8.2, 7.158, 17.569], [8.573, -0.112, 23.572], [5.861, 5.099, 19.505], [2.993, 1.639, 21.76], [0.678, 5.12, 19.313], [4.472, 6.656, 19.209], [9.671, -0.159, 19.77], [0.514, 6.892, 23.517], [8.573, 3.389, 23.57], [4.466, 8.637, 23.147], [7.13, 6.889, 22.048], [4.013, 6.52, 16.281], [0.466, 5.144, 21.559], [3.239, 3.25, 17.652], [8.241, 1.639, 21.76], [9.395, 8.803, 17.766], [6.795, 5.449, 17.653], [0.35, 1.557, 19.451], [1.881, 3.389, 22.043], [5.495, 8.515, 19.437], [8.572, 6.888, 23.573], [5.762, -0.109, 23.521], [8.242, 5.14, 21.759], [10.521, 9.499, 15.324], [5.629, 1.705, 19.382], [8.244, 8.638, 21.76], [5.762, 3.391, 23.522], [4.465, 5.138, 23.148], [4.132, 8.779, 17.889], [1.388, 3.3, 19.975], [4.466, 1.638, 23.149], [8.193, -0.157, 18.422], [6.916, 6.892, 19.936], [0.467, 8.643, 21.56], [5.715, 5.144, 21.565], [4.212, 1.458, 17.819], [0.513, 3.39, 23.515], [3.321, 3.39, 23.57], [4.502, 3.532, 19.275], [6.954, 1.431, 17.81], [3.042, -0.088, 18.386], [6.932, 3.362, 19.933], [7.13, -0.112, 22.049], [6.926, -0.045, 19.956], [8.393, 5.942, 12.958], [10.261, 3.966, 17.962], [3.321, -0.112, 23.571], [2.872, 7.108, 17.877], [0.466, 1.644, 21.558], [2.994, 8.639, 21.756], [1.684, 0.062, 19.924], [9.717, 5.139, 23.145], [7.13, 3.389, 22.048], [5.715, 1.644, 21.564], [0.242, 2.826, 16.428], [6.944, 8.722, 18.061], [3.32, 6.888, 23.57], [10.713, 8.507, 19.351], [2.993, 5.139, 21.758], [10.053, 4.962, 13.452], [7.58, 4.517, 10.822], [2.871, 1.85, 14.895], [0.484, 7.715, 15.223], [2.364, 5.035, 18.166], [9.064, 3.274, 13.187], [8.108, 2.106, 17.089], [0.291, 6.724, 13.633], [1.647, 8.87, 18.032], [7.337, 7.136, 14.28], [5.519, 5.513, 16.12], [9.451, 1.501, 17.732], [8.404, 2.642, 15.695], [2.217, 2.894, 15.828], [10.576, 4.384, 15.087], [6.328, 5.398, 14.456], [2.245, 8.294, 14.408], [0.679, 0.239, 14.791], [6.618, 7.389, 15.969], [9.021, 6.957, 15.653], [1.587, 1.666, 17.855], [8.142, 5.763, 11.426]]}, "run_times": ["melt and quench of 2 cells with the learned potential PET-MAD, 64 runs (166 atoms): 3,505 to 8,430 s each on 4 vCPUs (AMD EPYC).", "r²SCAN relaxation, 128 runs (166 atoms): 115 to 928 s each on 16 vCPUs (AMD EPYC, Intel Xeon).", "HSE06 single point, 4 runs (166 atoms): 408 to 660 s each on 16 vCPUs (AMD EPYC, Intel Xeon)."]}